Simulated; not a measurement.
{"formula": "Nb3Fe8Cu", "space_group": "R3m", "property": "electric field gradients and quadrupole couplings", "method": {"name": "r²SCAN", "program": "dft", "known_error": "In our tests on 74 crystals, none a known magnet or with a U, 83 quadrupole couplings lay typically 10% from the measured ones, but small ones can be far off, and in four salts with nearly degenerate d orbitals Fe's Mössbauer splittings were mostly 1.6 to 3 times too large."}, "notes": ["The gradients are for atoms at rest. Vzz is the tensor's principal value of largest size. A coupling is the size of eQVzz/h, for the isotope's tabulated quadrupole moment Q (Stone, IAEA, INDC(NDS)-0833, 2021). A site's number counts its element's sites in the structure's order.", "The gradients are those of the magnetic state, whose order, uneven filling of the orbitals or slight distortion can give a site a gradient or an asymmetry that the structure's symmetry forbids. Where it makes a site's atoms differ, the largest is given. An NQR line leaves out the hyperfine field of that order, which would split it.", "The remaining notes are on the crystal's structure and ground state.", "r²SCAN puts the magnetic metals Cr, Fe and Co too low in energy beside many of their compounds, so one that has been made can seem unstable, most of all where that element is among its competing phases.", "r²SCAN can give a metal moments that are too large, or that the real one lacks, and can choose the wrong order."], "values": {"sites": {"Nb1": {"Vzz_1e21_V_per_m2": -1.95, "asymmetry": 0.0, "isotope": "93Nb", "quadrupole_coupling_size_MHz": 15.1, "highest_NQR_line_MHz": 2.52}, "Nb2": {"Vzz_1e21_V_per_m2": -1.62, "asymmetry": 0.0, "isotope": "93Nb", "quadrupole_coupling_size_MHz": 12.5, "highest_NQR_line_MHz": 2.08}, "Nb3": {"Vzz_1e21_V_per_m2": 2.02, "asymmetry": 0.0, "isotope": "93Nb", "quadrupole_coupling_size_MHz": 15.7, "highest_NQR_line_MHz": 2.61}, "Fe1": {"Vzz_1e21_V_per_m2": -7.25, "asymmetry": 0.0}, "Fe2": {"Vzz_1e21_V_per_m2": -4.82, "asymmetry": 0.0}, "Fe3": {"Vzz_1e21_V_per_m2": -5.14, "asymmetry": 0.33}, "Fe4": {"Vzz_1e21_V_per_m2": -5.86, "asymmetry": 0.33}, "Cu": {"Vzz_1e21_V_per_m2": -0.55, "asymmetry": 0.0, "Vzz_axis": "along c (towards a neighbouring Nb)", "isotope": "63Cu", "quadrupole_coupling_size_MHz": 2.9, "highest_NQR_line_MHz": 1.45}}}, "structure": {"cell": {"a": 4.811, "c": 23.656}, "sites": [["Nb", "3a", 0, 0, 0], ["Nb", "3a", 0, 0, 0.1271], ["Nb", "3a", 0, 0, 0.5073], ["Fe", "3a", 0, 0, 0.3149], ["Fe", "3a", 0, 0, 0.8146], ["Fe", "9b", 0.1663, 0.8337, 0.3976], ["Fe", "9b", 0.1673, 0.8327, 0.8988], ["Cu", "3a", 0, 0, 0.6281]], "relaxed_in": "r²SCAN", "starting_structure": "a calculated one from the Alexandria database"}, "ground_state": {"method": "r²SCAN", "program": "dft", "energy_above_hull_meV_per_atom": 54, "magnetic_order": "ferrimagnetic"}, "notes_on_the_results": {"notes": ["By Löwdin's projections, Cu's d orbitals hold 9.69 electrons, and dxy + dx²−y² − (dxz + dyz)/2 − dz² is −0.01, with z along the axis of Vzz. These counts move charge from anions to cations, so they compare only between sites with like neighbours, and to about 0.03 electron. A positive imbalance makes Vzz more positive, but uneven p orbitals, which aren't counted, often outweigh it.", "At Nb1, Nb2, Nb3, Fe1, Fe2, Fe3 and Fe4, a coarser mesh of k-points may change the gradient by up to a quarter, or by 0.04 × 10²¹ V/m² where it is small."]}, "run_times": {"this_property": ["r²SCAN single point with electric field gradients, 2 runs (12 atoms, spin-polarised): 29 s (500 k-points) and 2.1 min (1,323 k-points) on 16 vCPUs (AMD EPYC).", "r²SCAN single point (12 atoms, 500 k-points, spin-polarised): 62 s on 16 vCPUs (AMD EPYC).", "Together these used 58 vCPU-minutes."]}}